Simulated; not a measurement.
{"formula": "Ni3Pt", "space_group": "Cmcm", "property": "band gap", "method": {"name": "HSE06, without phonons or spin–orbit coupling", "program": "dft", "known_error": "In our tests HSE06 closed several narrow gaps, of up to 0.3 eV, and an optical one of 0.75 eV. A zero can also be false where the real crystal has a lower symmetry."}, "notes": ["The remaining notes are on the crystal's structure and ground state.", "r²SCAN can give a metal moments that are too large, or that the real one lacks, and can choose the wrong order."], "values": {"band_gap_eV": 0.0}, "structure": {"cell": {"a": 5.112, "b": 8.814, "c": 4.252}, "sites": [["Ni", "4c", 0, 0.0916, 0.25], ["Ni", "8g", 0.2451, 0.8401, 0.25], ["Pt", "4c", 0, 0.5941, 0.25]], "relaxed_in": "r²SCAN", "starting_structure": "a calculated one from the Alexandria database"}, "ground_state": {"method": "r²SCAN", "program": "dft", "energy_above_hull_meV_per_atom": 76, "band_gap_eV": 0.0, "band_gap_with_spin_orbit_eV": 0.0, "magnetic_order": "ferromagnetic"}, "notes_on_the_results": {"notes": ["Neither spin has a gap at the Fermi level in HSE06.", "The remaining notes are on the crystal's structure and ground state.", "The crystal lies 76 meV per atom above another structure of this formula, one from the Materials Project in space group Pm-3m."]}, "run_times": {"this_property": ["HSE06 single point with band energies (8 atoms, 189 k-points, bands at 17 k-points, spin-polarised): 65 s on 16 vCPUs (AMD EPYC).", "HSE06 single point (8 atoms, 189 k-points, spin-polarised): 50 s on 16 vCPUs (AMD EPYC).", "Together these used 31 vCPU-minutes."]}}